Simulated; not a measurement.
{"formula": "LiCrCl4", "space_group": "Imma", "property": "magnetic ordering temperature, exchange couplings and magnons", "method": {"name": "r²SCAN+U (U = 1 eV on Cr) fit to collinear orders' energies, with a classical Monte Carlo", "program": "The DFT code and UppASD 6.0.2", "known_error": "On oxides and fluorides with a U it was mostly too low, and came within a quarter of the measured ordering temperature for 7 of 9 in our first test but only 1 of 11 in a second, where it gave 0.1 to 2 times the measured one, and it was far too high for a ferromagnetic iodide."}, "notes": ["The couplings are from the energies of collinear orders, with the relaxed crystal held. 14 runs were made, in cells of up to 24 atoms. The k-meshes have 24 to 48 points.", "The magnons are from linear spin-wave theory without anisotropy.", "The Curie–Weiss temperature is much rougher than an ordering temperature, and can have the wrong sign where couplings compete.", "A coupling's neighbours are the number of such pairs that an atom of its first site has, on average.", "With the same couplings, quantum spins S would have mean-field and Curie–Weiss temperatures (S + 1)/S times as large as these classical ones.", "With a U the couplings and magnons may still be too strong. Classical spins order too low, which can hide that in the temperature.", "The remaining notes are on the crystal's structure and ground state.", "In our tests on five chlorides and bromides, the gap in r²SCAN with a U was up to 1.5 eV too narrow.", "r²SCAN+U can choose the wrong magnetic order, or give one to a crystal that really has none."], "values": {"neel_temperature_K": 14, "mean_field_temperature_K": 49, "curie_weiss_temperature_K": 43, "model_keeps_the_order": true, "magnon_bandwidth_meV": 18, "fastest_magnon_speed_km_per_s": 0.91, "slowest_magnon_speed_km_per_s": 0.26, "mean_spins_with_what_they_induce_μB": {"Cr": 3.0}, "chief_couplings": [{"pair": "Cr–Cr", "distance_Å": 3.5, "neighbours": 2, "spins": "parallel", "J_meV": 6.5}, {"pair": "Cr–Cr", "distance_Å": 6.26, "neighbours": 4, "spins": "opposed", "J_meV": -0.04}, {"pair": "Cr–Cr", "distance_Å": 7.0, "neighbours": 2, "spins": "parallel", "J_meV": -0.53}, {"pair": "Cr–Cr", "distance_Å": 7.17, "neighbours": 4, "spins": "opposed", "J_meV": -0.08}, {"pair": "Cr–Cr", "distance_Å": 7.17, "neighbours": 4, "spins": "opposed", "J_meV": -0.06}]}, "structure": {"cell": {"a": 6.999, "b": 7.249, "c": 10.207}, "sites": [["Li", "4a", 0, 0, 0], ["Cr", "4c", 0.25, 0.25, 0.25], ["Cl", "8h", 0, 0.025, 0.253], ["Cl", "8i", 0.2438, 0.25, 0.022]], "relaxed_in": "r²SCAN+U (U = 1 eV on Cr)", "starting_structure": "a calculated one from the Alexandria database"}, "ground_state": {"method": "r²SCAN+U", "program": "dft", "energy_above_hull_meV_per_atom": 28, "magnetic_order": "antiferromagnetic"}, "notes_on_the_results": {"notes": ["They are fitted to E = −Σ J e·e over pairs of unit vectors, so a positive J favours parallel spins. There are 6 couplings, out to 7.2 Å, which take in those of longer bonds. Of the couplings, 1 is too small to tell from none, and taken as none. The fit misses the energies by 0.04 meV per spin, where those energies span 14 meV per spin.", "All of one atom's couplings add up to: Cr +12.6 meV. In such a sum each counts as positive where it favours this order. In the model, parallel spins lie 0.70 meV per spin above this order, with the structure held.", "In the model this order is stable against every small turn, so no spiral, canting or other order lies lower."]}, "run_times": {"this_property": ["r²SCAN+U single point, 5 runs (spin-polarised): from 15 s (12 atoms, 48 k-points) to 37 s (24 atoms, 24 k-points) on 4 vCPUs (Intel Xeon), summing to 2.2 min.", "r²SCAN+U single point, 9 runs (24 atoms, 24 k-points, spin-polarised): 7 to 23 s each on 16 vCPUs, summing to 98 s.", "UppASD, classical Heisenberg Monte Carlo temperature scan with the model's ground state and spin waves (4 spins and 32 couplings per cell, supercells of some thousands of spins): 18 s on 16 vCPUs (AMD EPYC).", "Together these used 40 vCPU-minutes."]}}